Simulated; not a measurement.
{"material": "amorphous Si₇₄B₂₁Zr₅ oxide", "family": "silicate glasses and oxynitrides", "design": {"base": "Si", "second": "Zr", "second_percent": 5, "third": "B", "third_percent": 21, "fourth": null, "fourth_percent": 0, "nitrogen": 0}, "nominal_atomic_percent": {"B": 7.25, "O": 65.46, "Si": 25.56, "Zr": 1.73}, "method": "One cell of this glass, which learned potentials quenched from the melt and DFT then relaxed. One cell's values scatter about the glass's. Springs kept the hot anions from pairing. So fast a quench leaves more disorder than a real glass has, and the composition may really crystallise or unmix. VASP then calculated the cells in r²SCAN+rVV10 at one k-point, without spin. A cell counts as relaxed if no force is over 0.15 eV/Å. A learned potential proposes how the ions follow a strain or a field, and directions in which it slides are pinned. That can leave one cell's modulus a fifth too high. The moduli are Voigt's averages, an upper bound. Neighbours are counted within 1.32 times the cation's usual distance to its three nearest anions, and their means are over the cations. The mean bond length averages each kind of bond's median. The formation energy is from the elements' crystals and molecules, whose runs had their own cutoff and k-meshes, with no correction. The electrons' responses are plain r²SCAN's. The spectrum is of independent electrons on a finer mesh, with the empty bands raised by HSE06's shift. Tauc's line is fitted where α is 30,000 to 200,000 per cm, and no gap is given where it ends well below the cells' lowest transitions. The index is at 633 nm, from ε∞ in a finite field, with that spectrum's dispersion.", "check_against_measurements": {"summary": "Against measurements on dense films and bulk glasses of oxides and oxynitrides, this method's mean error, and its root-mean-square error in a change, were: density 1% low and 5% (45 cases); Young's modulus 18% low and 21% (29 cases); index 1% high and 3% (34 cases); dielectric constant κ 3% low and 37% (76 cases); Tauc gap 13% low and 23% (31 cases, and 1 with no value). Over amorphous materials of all sorts, they were 1% high and 2% for 50 bond lengths, and 1% high and 13% for 53 coordination numbers. No formation energy or thermal conductivity was compared.", "properties": {"density": {"bar": "met", "least_change_taken_as_resolved": "12%"}, "Young's modulus": {"bar": "missed, with an error in a change of 21% (23% among films), against a bar of 11% and 64% for predicting no change", "least_change_taken_as_resolved": "26%"}, "refractive index": {"bar": "missed, with an error in a change of 4.1% among films, against a bar of 3.5% and 19% for predicting no change", "least_change_taken_as_resolved": "7%"}, "dielectric constant κ": {"bar": "missed, with an error in a change of 37% (45% among films), against a bar of 15% and 90% for predicting no change", "least_change_taken_as_resolved": "45%"}, "Tauc gap": {"bar": "missed, with an error in a change of 23%, against a bar of 9% and 39% for predicting no change", "least_change_taken_as_resolved": "26%"}, "mean bond length": {"bar": "missed, with an error in a change of 2.7% among films, against a bar of 2% and 22% for predicting no change", "least_change_taken_as_resolved": "4%"}, "mean coordination number": {"bar": "missed, with an error in a change of 13% (15% among films), against a bar of 10% and 69% for predicting no change", "least_change_taken_as_resolved": "17%"}}}, "atoms_in_the_cell": {"B": 6, "O": 65, "Si": 26, "Zr": 2}, "density_g_per_cm3": 2.306, "youngs_modulus_gpa": 56.644, "mean_coordination": 3.824, "mean_bond_length_angstrom": 1.611, "formation_energy_ev_per_atom": -2.903, "static_dielectric_constant": 4.114, "refractive_index": 1.495, "bulk_modulus_gpa": 38.704, "shear_modulus_gpa": 22.548, "electronic_dielectric_constant": 2.209, "hse06_gap_between_levels_at_gamma_ev": 6.585, "failures": [], "structure_from_the_learned_potential": {"cubic_cell_side_angstrom": 11.31, "positions_angstrom": {"B": [[2.697, 11.301, 7.558], [6.483, 10.55, 0.837], [11.155, 5.38, 0.372], [10.948, 7.684, 9.623], [3.123, 5.3, 3.2], [6.345, 11.211, 8.668]], "O": [[1.299, 8.3, 1.739], [10.702, 4.791, 5.331], [9.807, 2.078, 0.634], [5.817, 9.633, 0.06], [5.446, 0.9, 8.862], [6.816, 2.358, 10.556], [10.038, 10.791, 0.67], [7.631, 0.26, 8.287], [4.301, 0.555, 4.701], [2.015, 10.773, 8.617], [0.716, 1.114, 1.48], [1.803, 0.292, 3.75], [9.921, 8.529, 5.372], [2.76, 6.032, 8.816], [3.793, 10.661, 7.091], [4.381, 5.52, 10.924], [9.018, 0.687, 2.742], [4.418, 3.074, 9.484], [11.222, 8.259, 10.835], [8.467, 7.342, 3.451], [2.004, 6.7, 6.54], [2.705, 3.551, 0.055], [7.484, 2.61, 1.797], [0.274, 5.232, 7.809], [10.785, 5.278, 1.595], [6.032, 0.542, 0.948], [6.762, 3.209, 8.164], [0.646, 7.7, 8.676], [9.675, 3.215, 3.094], [2.916, 7.948, 3.706], [4.652, 7.825, 9.704], [9.824, 9.469, 2.878], [7.737, 6.393, 7.685], [2.818, 3.661, 6.693], [5.698, 8.08, 3.191], [6.258, 11.251, 6.2], [2.293, 1.129, 6.942], [2.916, 1.049, 10.51], [1.774, 5.789, 3.098], [5.13, 3.19, 0.955], [3.271, 1.489, 2.344], [5.235, 5.771, 7.185], [9.324, 3.874, 7.492], [7.259, 4.464, 5.995], [2.488, 7.395, 11.026], [11.277, 7.332, 3.645], [8.412, 8.839, 7.534], [7.999, 1.978, 6.21], [7.605, 10.112, 1.506], [3.975, 10.141, 2.773], [0.225, 5.527, 10.521], [6.563, 6.734, 5.208], [0.295, 2.818, 6.803], [7.445, 9.131, 4.976], [7.262, 7.958, 9.803], [3.722, 5.229, 4.383], [8.919, 10.908, 6.07], [4.645, 9.304, 5.175], [3.732, 5.024, 2.049], [1.204, 2.995, 3.294], [0.299, 0.655, 10.29], [9.687, 7.307, 9.279], [1.83, 2.817, 8.948], [5.946, 9.929, 8.798], [1.898, 9.995, 11.123]], "Si": [[4.017, 4.313, 0.65], [9.091, 10.572, 1.969], [3.421, 0.237, 3.392], [9.006, 2.183, 2.081], [7.874, 3.375, 6.998], [1.775, 11.265, 10.134], [6.703, 5.873, 6.555], [1.502, 7.426, 3.055], [5.883, 2.42, 9.244], [1.794, 2.604, 7.34], [4.771, 10.79, 5.82], [4.306, 8.818, 3.669], [6.338, 2.144, 0.775], [2.959, 2.609, 10.069], [8.682, 9.319, 6.029], [10.858, 0.855, 0.395], [9.871, 8.151, 3.792], [3.585, 6.673, 10.099], [1.342, 6.428, 7.996], [8.281, 7.618, 8.593], [5.899, 8.816, 9.964], [10.773, 4.218, 6.847], [7.719, 0.479, 6.673], [1.64, 1.571, 2.696], [1.396, 8.496, 0.14], [7.029, 7.811, 4.131]], "Zr": [[11.159, 4.425, 3.445], [3.504, 5.424, 6.329]]}}, "structure_relaxed_by_dft": {"cubic_cell_side_angstrom": 11.325, "positions_angstrom": {"B": [[2.715, 11.282, 7.592], [6.476, 10.544, 0.877], [11.109, 5.416, 0.396], [10.982, 7.783, 9.578], [3.135, 5.297, 3.214], [6.299, 11.265, 8.673]], "O": [[1.291, 8.249, 1.732], [10.732, 4.796, 5.33], [9.822, 2.062, 0.618], [5.811, 9.608, 0.117], [5.42, 0.983, 8.734], [6.772, 2.293, 10.564], [10.044, 10.793, 0.664], [7.613, 0.242, 8.323], [4.326, 0.514, 4.681], [2.09, 10.745, 8.685], [0.71, 1.095, 1.487], [1.82, 0.247, 3.738], [9.908, 8.547, 5.384], [2.769, 6.037, 8.814], [3.78, 10.638, 7.059], [4.382, 5.521, 10.935], [9.044, 0.674, 2.739], [4.404, 3.111, 9.513], [11.274, 8.318, 10.806], [8.506, 7.322, 3.448], [2.022, 6.684, 6.516], [2.697, 3.567, 0.082], [7.495, 2.588, 1.771], [0.275, 5.249, 7.813], [10.791, 5.335, 1.639], [6.013, 0.519, 0.983], [6.786, 3.302, 8.229], [0.683, 7.721, 8.653], [9.7, 3.206, 3.07], [2.937, 7.924, 3.696], [4.663, 7.828, 9.724], [9.85, 9.466, 2.878], [7.768, 6.377, 7.757], [2.848, 3.647, 6.73], [5.715, 8.026, 3.181], [6.266, 11.215, 6.222], [2.289, 1.112, 7.018], [2.932, 1.07, 10.541], [1.777, 5.768, 3.12], [5.13, 3.19, 0.967], [3.282, 1.454, 2.325], [5.257, 5.825, 7.201], [9.35, 3.871, 7.483], [7.269, 4.498, 6.014], [2.487, 7.392, 11.024], [11.317, 7.355, 3.689], [8.257, 8.854, 7.446], [7.932, 1.991, 6.265], [7.613, 10.118, 1.534], [4.0, 10.112, 2.759], [0.121, 5.544, 10.544], [6.653, 6.834, 5.286], [0.318, 2.83, 6.81], [7.483, 9.217, 4.84], [7.27, 8.042, 9.796], [3.738, 5.219, 4.399], [8.921, 10.95, 6.088], [4.678, 9.277, 5.16], [3.743, 5.053, 2.052], [1.229, 2.972, 3.3], [0.326, 0.627, 10.311], [9.714, 7.483, 9.205], [1.815, 2.84, 8.985], [5.853, 10.015, 8.897], [1.941, 10.014, 11.199]], "Si": [[4.024, 4.325, 0.662], [9.108, 10.568, 1.972], [3.44, 0.197, 3.371], [9.019, 2.166, 2.065], [7.874, 3.407, 7.028], [1.814, 11.269, 10.183], [6.74, 5.913, 6.594], [1.508, 7.407, 3.069], [5.866, 2.464, 9.24], [1.806, 2.6, 7.376], [4.783, 10.766, 5.81], [4.331, 8.787, 3.657], [6.32, 2.118, 0.78], [2.948, 2.633, 10.102], [8.653, 9.366, 5.98], [10.876, 0.837, 0.388], [9.897, 8.153, 3.804], [3.592, 6.674, 10.103], [1.356, 6.436, 7.979], [8.266, 7.684, 8.573], [5.882, 8.848, 10.006], [10.8, 4.224, 6.85], [7.705, 0.476, 6.709], [1.65, 1.538, 2.698], [1.419, 8.507, 0.144], [7.067, 7.824, 4.108]], "Zr": [[11.19, 4.401, 3.444], [3.535, 5.413, 6.347]]}}, "run_times": ["melt and quench on the learned potential PET-MAD-S 1.6 (with VASP's single points, to correct its pressure), 6 runs (96 to 104 atoms): 6,264 to 8,417 s each on 4 vCPUs (AMD EPYC).", "r²SCAN+rVV10 relaxation in VASP, 6 runs (96 to 104 atoms): 225 to 974 s each on 16 vCPUs (AMD EPYC, Intel Xeon).", "r²SCAN response to a field in VASP, 4 runs (99 to 104 atoms): 1,346 to 2,334 s each on 16 vCPUs (AMD EPYC).", "r²SCAN response to a field in VASP (again, by damped steps, as the Born charges had missed their sum rule), 4 runs (99 to 104 atoms): 1,838 to 4,058 s each on 16 vCPUs (AMD EPYC, Intel Xeon).", "r²SCAN+rVV10 force constants in VASP, 4 runs (99 to 104 atoms): 618 to 1,129 s each on 16 vCPUs (AMD EPYC).", "r²SCAN+rVV10 elastic constants in VASP, 6 runs (96 to 104 atoms): 765 to 1,332 s each on 16 vCPUs (AMD EPYC, Intel Xeon).", "HSE06 levels in VASP, 4 runs (99 to 104 atoms): 126 to 274 s each on 16 vCPUs (AMD EPYC).", "r²SCAN optical spectrum in VASP, 4 runs (99 to 104 atoms): 475 to 863 s each on 16 vCPUs (AMD EPYC)."]}